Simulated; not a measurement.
{"kind": "a ferroelectric domain wall's energy and its barrier to moving", "material": "Hf₀.₅Zr₀.₅O₂ (ordered, in planes that alternate along c)", "phase": "the polar orthorhombic phase (Pca2₁), with its long axis a, its polar and spacer layers of oxygen stacked along b, and its polar axis c. Its non-polar parent is taken as the cubic fluorite", "condition": "on its own relaxed lattice", "wall": "180° wall on (010), with the tetragonal pattern kept and the polar layers in register", "domains": "B is A under the operation (−a,b,−c) about a cation's site of the cubic fluorite. The tetragonal pattern is the oxygen columns' alternating shift along a.", "route": "As the wall moves, each oxygen stays within its own tetrahedron of cations.", "method": "Plane-wave PAW DFT at 0 K, with no applied field and no zero-point energy, in our DFT code, whose builds are named with the runs below. The main method is r²SCAN+rVV10, on whose forces the structures were relaxed. The periodic cell has 132 sites and two walls, and is 55 Å long. Its first two vectors are the single domain's, and its third was free. The two domains were joined at a plane and relaxed, from 1 start. The learned potential PET-MAD then relaxed 15 shaken or shifted copies of one wall, and DFT tried 1 of the other forms that it found. The step is a climbing elastic band of 7 images, on which one wall moves by 5.04 Å to its next like place, everywhere at once. PET-MAD relaxed 4 starting paths, and DFT 1 of them, with steps that the potential proposed. For those starts and steps, a rough term for long-range electric fields was added to the potential. All that was done again in r²SCAN and PBEsol, each from its own relaxed crystal. The values in LDA and HSE06 are single points on the main method's structures, stretched to each one's own lattice, which tend to agree better than separate relaxations would. At this wall the LDA can favour the form halfway through a step, where it usually has no point. So its barriers, which count from a band's ends, can lie far under its highest climbs, as they did by 21 to 69% in three alloys that are rich in Zr. Our DFT code's energies are on a 4×4×1 k-mesh through Γ, where the relaxations had it shifted, at a cutoff of 540 eV (510 in HSE06). Its search for lower electronic states was on for each of those points, which were closed shells, without spin. A real wall moves far more easily, by small nuclei and with the help of heat.", "numerical_checks": "In a few early wurtzites and PbTiO₃, VASP's wall energies and barriers on the same structures lay within 3% of these. In 19 walls a search three times as wide changed no energy by over 0.1%, and lowered no barrier by over 3.4 mJ/m² (7%). In short cells of 17 wurtzites and PbTiO₃ the RPA's wall energies lay 3 to 14% over r²SCAN's, and its barriers within 9%. In AgI, CuI and CuBr its energies were 25 to 290% higher, and its barriers up to 41%. In nine fluorites its energies lay within 3%, but for the Pbca wall's, which were about 10 mJ/m² (35 to 71%) lower, and its barriers were up to 54% higher. In longer cells GaN's values moved by under 1%, and the energy and barrier of PbTiO₃'s 90° wall by 1.5 and 11%.", "series": ["Domain walls in Hf₀.₅Zr₀.₅O₂ (ordered, in planes that alternate along c), on its own relaxed lattice, changing the wall", "The 180° wall on (010), with the tetragonal pattern kept and the polar layers in register, moving so that each oxygen stays within its own tetrahedron of cations, in bulk Hf₀.₅Zr₀.₅O₂ (ordered, in planes that alternate along c) that is strained across its polar axis, changing the biaxial strain", "The 180° wall on (010), with the tetragonal pattern kept and the polar layers in register, moving so that each oxygen stays within its own tetrahedron of cations, in crystals of the fluorite family on their own lattices, changing the crystal"], "lab_check": "No measured wall energy, barrier or binding energy was found for HfO₂ or ZrO₂, so these values are unchecked. Of the first twelve 180° walls calculated in Hf₀.₅Zr₀.₅O₂, the main method's lowest is the one that is locally Pbca, which is the one that has been imaged (PMC8814215). That is a weak test, since earlier calculations agree. A preprint's line scans find more La at two of HfO₂'s walls than in the domains (arXiv:2603.15041), and our mark, set beforehand, was that La paired with a vacancy binds by over 0.05 eV at more than half of the walls. It does so at four of the six that were calculated, one of them by only 0.07 eV, and the other two give no binding, since the vacancy hops. That too is weak, as it tests only a sign, and our rule for telling a hop was settled after those runs.", "wall_energy_mJ_per_m2": {"r²SCAN+rVV10": 368.6, "r²SCAN": 337.5, "PBEsol": 351.4, "LDA": 394.6, "HSE06": 329.4}, "barrier_to_one_step_mJ_per_m2": {"r²SCAN+rVV10": 42.5, "r²SCAN": 47.7, "PBEsol": 38.2, "LDA": 23.6, "HSE06": 43.3}, "agreement": "The methods agree on the sign of the wall's energy, and span 17% of the largest value. The methods agree on the sign of the barrier, and span 51% of the largest value.", "frame": "The wall lies in the xy plane, with the domain A above it and B below, and a step moves it upwards, so that B grows. From the non-polar parent, A's cations are shifted against its anions towards +x, and B's towards −x, and at a 90° wall both towards +z as well. A row is a line of atoms along x.", "in_r²SCAN+rVV10": {"single_domain": {"lattice_Å": {"a": 5.251, "b": 5.039, "c": 5.063}, "change_of_polarisation_as_the_wall_passes_by_Berry_phases_µC_per_cm2": 107.8}, "expansion_across_the_wall_pm": 9, "offset_of_A's_cation_lattice_from_B's_along_x_and_y_pm": [1, -6], "rows_across_the_wall": {"columns": "element, height above the wall (Å), shift along x (Å) from the middle of its four cations in the cubic parent", "rows": ["O -7.5 0.555", "O -7.5 0.563", "O -5.0 0.011", "O -5.0 0.011", "O -2.5 0.407", "O -2.5 0.484", "O 0.0 -0.001", "O 0.0 0.000", "O 2.5 -0.408", "O 2.5 -0.484", "O 5.0 -0.010", "O 5.0 -0.010", "O 7.6 -0.555", "O 7.6 -0.562"]}, "bonds_and_charges": {"about": "An ion's neighbours are the counter-ions within 1.27 times the mean of its three shortest bonds.", "in_a_domain": {"O": {"least_and_most_Bader_charge": [-1.36, -1.34]}, "Hf": {"ions_by_number_of_neighbours": {"7": 2}, "shortest_mean_longest_bond_Å": [2.032, 2.144, 2.233], "least_and_most_Bader_charge": [2.73, 2.73]}, "Zr": {"ions_by_number_of_neighbours": {"7": 2}, "shortest_mean_longest_bond_Å": [2.032, 2.159, 2.246], "least_and_most_Bader_charge": [2.69, 2.69]}}, "within_2.9_Å_of_the_wall": {"O": {"least_and_most_Bader_charge": [-1.38, -1.33]}, "Hf": {"ions_by_number_of_neighbours": {"7": 2}, "shortest_mean_longest_bond_Å": [2.03, 2.156, 2.352], "least_and_most_Bader_charge": [2.73, 2.73]}, "Zr": {"ions_by_number_of_neighbours": {"7": 2}, "shortest_mean_longest_bond_Å": [2.021, 2.182, 2.433], "least_and_most_Bader_charge": [2.69, 2.69]}}, "the_same_at_the_top_of_the_step": {"Hf": {"ions_by_number_of_neighbours": {"7": 1, "8": 1}, "shortest_mean_longest_bond_Å": [2.027, 2.202, 2.56], "least_and_most_Bader_charge": [2.73, 2.74]}, "Zr": {"ions_by_number_of_neighbours": {"7": 1, "8": 1}, "shortest_mean_longest_bond_Å": [2.015, 2.212, 2.472], "least_and_most_Bader_charge": [2.69, 2.7]}, "O": {"least_and_most_Bader_charge": [-1.37, -1.34]}}}, "step": {"wall's_area_in_the_cell_Å2": 26.6, "images'_energies_meV": [0, 35, 70, 67, 62, 70, 58, 22, 0], "share_of_the_step's_dipole_by_formal_charges": [0.0, 0.13, 0.32, 0.41, 0.53, 0.65, 0.77, 0.89, 1.0], "furthest_move": "O, by 1.13 Å", "order": "The cell's 2 moving rows go together.", "field_that_would_tilt_every_image_below_the_start_to_first_order_MV_per_cm": 2.9}}, "in_r²SCAN": {"lattice_Å": {"a": 5.266, "b": 5.051, "c": 5.078}, "change_of_polarisation_as_the_wall_passes_by_Berry_phases_µC_per_cm2": 103.7}, "in_PBEsol": {"lattice_Å": {"a": 5.242, "b": 5.034, "c": 5.056}, "change_of_polarisation_as_the_wall_passes_by_Berry_phases_µC_per_cm2": 108.8}, "band_edges": {"about": "On the k-mesh, with the potentials lined up in the middles of the domains.", "r²SCAN+rVV10": {"gap_of_a_single_domain_eV": 4.511, "gap_of_the_cell_with_walls_eV": 4.444, "shifts_of_its_valence_and_conduction_edges_eV": [0.08, 0.02]}, "HSE06": {"gap_of_a_single_domain_eV": 5.624, "gap_of_the_cell_with_walls_eV": 5.552, "shifts_of_its_valence_and_conduction_edges_eV": [0.09, 0.02]}}, "structure_in_r²SCAN+rVV10": {"about": "The atoms within 5.5 Å of the plane where the domains were joined, in Å.", "cell": [[5.063, 0.0, 0.0], [0.0, 5.251, 0.0], [-0.001, 0.001, 55.613]], "atoms": ["O 1.262 1.240 -5.252", "O 3.810 1.453 -5.251", "O 1.263 3.857 -4.893", "O 3.809 4.090 -4.896", "Hf -0.016 2.514 -3.901", "Zr 2.518 0.177 -3.883", "O 1.699 1.923 -2.841", "O 4.233 0.848 -2.793", "O 1.775 4.585 -2.235", "O 4.310 3.440 -2.275", "Hf 0.049 -0.065 -1.206", "Zr 2.621 2.725 -1.231", "O 1.252 1.149 0.018", "O 3.806 1.481 -0.009", "O 1.256 3.697 -0.014", "O 3.804 4.184 0.022", "Hf -0.051 2.695 1.214", "Zr 2.439 -0.095 1.238", "O 0.826 1.782 2.801", "O 3.360 0.707 2.849", "O 0.750 4.441 2.283", "O 3.285 3.296 2.243", "Hf 0.013 0.117 3.909", "Zr 2.542 2.453 3.890", "O 1.251 1.177 5.259", "O 3.799 1.390 5.260", "O 1.252 3.792 4.904", "O 3.798 4.024 4.902"]}, "run_times": ["r²SCAN+rVV10 relaxation of the unit cell in our DFT code, with starts or steps proposed by the learned potential PET-MAD, and its Berry phases (12 atoms): 55 s on 8 vCPUs (AMD EPYC).", "r²SCAN+rVV10 relaxations and elastic bands of a clean wall in our DFT code, with starts or steps proposed by the learned potential PET-MAD (132 atoms): 4,053 s on 16 vCPUs (AMD EPYC).", "r²SCAN+rVV10 single points in our DFT code, with a search for lower electronic states (132 atoms): 809 s on 16 vCPUs (AMD EPYC).", "LDA relaxation of the unit cell in our DFT code, with starts or steps proposed by the learned potential PET-MAD, and its Berry phases (12 atoms): 55 s on 8 vCPUs (AMD EPYC).", "LDA single points in our DFT code, with a search for lower electronic states (132 atoms): 256 s on 16 vCPUs (Intel Xeon).", "HSE06 relaxation of the unit cell in our DFT code, with starts or steps proposed by the learned potential PET-MAD (12 atoms): 60 s on 8 vCPUs (AMD EPYC).", "HSE06 single points in our DFT code, with a search for lower electronic states (132 atoms): 137 s on one H200.", "r²SCAN relaxation of the unit cell in our DFT code, with starts or steps proposed by the learned potential PET-MAD, and its Berry phases (12 atoms): 61 s on 8 vCPUs (AMD EPYC).", "r²SCAN relaxations and elastic bands of a clean wall in our DFT code, with starts or steps proposed by the learned potential PET-MAD (132 atoms): 3,588 s on 16 vCPUs (AMD EPYC).", "r²SCAN single points in our DFT code, with a search for lower electronic states (132 atoms): 1,076 s on 16 vCPUs (AMD EPYC).", "PBEsol relaxation of the unit cell in our DFT code, with starts or steps proposed by the learned potential PET-MAD, and its Berry phases (12 atoms): 62 s on 8 vCPUs (AMD EPYC).", "PBEsol relaxations and elastic bands of a clean wall in our DFT code, with starts or steps proposed by the learned potential PET-MAD (132 atoms): 3,378 s on 16 vCPUs (AMD EPYC).", "PBEsol single points in our DFT code, with a search for lower electronic states (132 atoms): 288 s on 16 vCPUs (AMD EPYC).", "r²SCAN+rVV10 relaxations and elastic bands of a clean wall in our DFT code, with starts or steps proposed by the learned potential PET-MAD and a rough term for long-range fields (60 atoms): 77 s on 16 vCPUs (AMD EPYC)."]}